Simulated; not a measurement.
{"formula": "Mn2CoSn", "space_group": "Imm2", "property": "lattice thermal conductivity", "of": {"temperature_K": 600}, "method": {"name": "the phonons' Boltzmann equation with three-phonon, four-phonon and isotope scattering but none by electrons or spins, and wave-like tunnelling between branches, on forces from r²SCAN", "program": "The DFT code, phono3py 4.13 and FourPhonon 1.3, with our own scripts for the force constants", "known_error": "In our test on six metals, against the lattice's part in published calculations that have the electrons' scattering, three came within 15% and three were about 2 to 4 times too high, and four carbides and nitrides that we checked for their high values were 4 to 9 times too high."}, "notes": ["The crystal is taken as perfectly ordered, and any mixing of its elements on one kind of site, as in a solid solution, would usually lower the conductivity, and greatly if their masses differ widely.", "The conductivity is a mean over directions, for the perfect lattice as it is at 0 K, whether or not that survives to this temperature.", "The force constants were fitted to the forces in 140 randomly displaced supercells, without the long-range forces of Born charges, which need a gap.", "The forces are those of the antiferromagnetic state that was calculated, at 0 K. Heat that the spins carry is left out, and so is their scattering of phonons. That scattering would lower the lattice's part, above all where the spins are disordered.", "In r²SCAN the crystal has no gap, or one of under 0.1 eV. Heat that electrons carry, which is most of a good metal's, is left out, and so is their scattering of phonons. In our test, InAs, InSb and black phosphorus, whose calculated gaps are under 0.1 eV, came within 13% of their measured conductivities. Cu, TiC and θ-TaN came within 15% of the lattice's part in published calculations that have that scattering, but W was 4 times as high. Al was about 2 to 3.5 times as high as published even without it. TiN, HfN, TaC and NbC, which were checked for their high values, were 4 to 9 times as high as published lattice parts.", "The strongest bonds set the cubic forces' share, which says little of a loosely held atom.", "The carriers' medians are weighted by the heat that each mode carries, and that of the free path needn't be the product of the other two. These medians follow whichever modes still carry the heat, so more scattering can raise them.", "Branches are counted from the lowest at each wavevector.", "The phonons' mesh has 3,570 wavevectors, and a listed mode's share of the heat is that of all its equivalent wavevectors together. The modes nearest Γ also stand for the longer waves that the mesh misses, so their shares, and those of the lowest frequencies, depend on the mesh.", "Tunnelling between branches is in the conductivity, and is left out of the shares of the heat and of the medians. Tunnelling isn't calculated again for any figure in grains, with one isotope or without four-phonon scattering.", "The grains' walls are taken to scatter every phonon.", "The heat capacity and the diffusivity too are the vibrations' alone.", "The supercells' electrons are smeared by 0.2 eV, which weakens any anomaly that comes from the Fermi surface.", "Wavevectors q are in the reciprocal axes of the conventional cell.", "The values leave out spin–orbit coupling.", "The remaining notes are on the crystal's structure and ground state.", "r²SCAN puts the magnetic metals Cr, Fe and Co too low in energy beside many of their compounds, so one that has been made can seem unstable, most of all where that element is among its competing phases. r²SCAN puts grey tin, the reference for Sn, about 0.1 eV per atom too far below white tin, the metal (against the real difference in Mehl et al., arXiv:2010.07168). So a metal's formation energy can be about 0.1 eV too high for each Sn atom, as our fit to measured intermetallics also finds, with a wide scatter. That changes its energy above the hull only where elemental Sn is a competing phase.", "r²SCAN can give a metal moments that are too large, or that the real one lacks, and can choose the wrong order.", "r²SCAN's large moments on Mn made several metals' volumes over 5% too large in our tests."], "caution": "Some of these results are doubtful; see the notes after them.", "structure": {"cell": {"a": 3.53, "b": 4.175, "c": 8.188}, "sites": [["Mn", "2a", 0, 0, 0], ["Mn", "2b", 0, 0.5, 0.2531], ["Co", "2a", 0, 0, 0.515], ["Sn", "2b", 0, 0.5, 0.7606]], "relaxed_in": "r²SCAN", "starting_structure": "a calculated one from the Materials Project"}, "values": {"conductivity_W_per_m_K": 2.0, "conductivity_by_axis_W_per_m_K": {"a": 2.1, "b": 2.2, "c": 1.8}, "isotopically_pure_conductivity_W_per_m_K": 2.0, "conductivity_in_100_nm_grains_W_per_m_K": 1.8, "lattice_thermal_diffusivity_mm2_per_s": 0.75, "isochoric_heat_capacity_MJ_per_m3_K": 2.71, "heat_carriers": {"median_free_path_nm": 4.9, "median_speed_km_per_s": 2.8, "median_lifetime_ps": 1.6, "percent_of_heat_capacity_that_carries_half_the_heat": 2.4}, "frequency_below_which_heat_is_carried_cm-1": {"50%": 74, "90%": 159}, "percent_of_heat_by_frequency_cm-1": {"0 to 25": 9, "25 to 50": 21, "50 to 75": 20, "75 to 100": 20, "100 to 125": 12, "125 to 150": 7, "150 to 175": 2, "175 to 200": 2, "200 to 225": 3, "over 225": 5}, "percent_of_heat_by_branch": {"1": 26, "2": 26, "3": 29, "4": 5, "5": 3, "6": 2, "7 to 12": 10}, "modes_that_carry_the_most_heat": [{"branch": 3, "at": "q = (0, 1/15, 0)", "equivalent_wavevectors": 2, "frequency_cm-1": 25, "speed_km_per_s": 4.7, "lifetime_ps": 18, "percent_of_heat": 1.6}, {"branch": 3, "at": "q = (0, 0, 1/7)", "equivalent_wavevectors": 2, "frequency_cm-1": 26, "speed_km_per_s": 4.4, "lifetime_ps": 18, "percent_of_heat": 1.5}, {"branch": 3, "at": "q = (1/17, 0, 0)", "equivalent_wavevectors": 2, "frequency_cm-1": 21, "speed_km_per_s": 3.8, "lifetime_ps": 23, "percent_of_heat": 1.3}, {"branch": 3, "at": "q = (0, 1/15, 1/7)", "equivalent_wavevectors": 4, "frequency_cm-1": 34, "speed_km_per_s": 4.2, "lifetime_ps": 10, "percent_of_heat": 1.2}, {"branch": 3, "at": "q = (1/17, 1/15, 0)", "equivalent_wavevectors": 4, "frequency_cm-1": 40, "speed_km_per_s": 5.1, "lifetime_ps": 6.9, "percent_of_heat": 1.2}, {"branch": 1, "at": "q = (1/17, 1/15, 1/7)", "equivalent_wavevectors": 8, "frequency_cm-1": 16, "speed_km_per_s": 3.0, "lifetime_ps": 10, "percent_of_heat": 1.1}, {"branch": 3, "at": "q = (1/17, 1/15, 1/7)", "equivalent_wavevectors": 8, "frequency_cm-1": 48, "speed_km_per_s": 4.8, "lifetime_ps": 3.7, "percent_of_heat": 1.1}, {"branch": 2, "at": "q = (0, 1/15, 0)", "equivalent_wavevectors": 2, "frequency_cm-1": 18, "speed_km_per_s": 3.4, "lifetime_ps": 17, "percent_of_heat": 0.8}], "heat_capacity_weighted_anharmonic_linewidth_percent_of_frequency": 4.9, "cubic_forces_at_classical_thermal_displacements_percent_of_harmonic": 23, "four_phonon_percent_of_heat_carrying_phonons_scattering": 9, "tunnelling_percent_of_conductivity": 12}, "ground_state": {"method": "r²SCAN", "program": "dft", "energy_above_hull_meV_per_atom": 142, "magnetic_order": "antiferromagnetic"}, "notes_on_the_results": {"notes": ["The conductivity would be 10% higher without four-phonon scattering, and 1% lower in the relaxation-time approximation.", "Our own correction for the longest sound waves, which phono3py's mesh samples poorly, gives 6% of the conductivity.", "At 600 K its phonons are strongly damped. Heat then also shifts their frequencies, which is left out, and can change the value by a third or more.", "A separate calculation of its harmonic spectrum, by frozen waves, found no imaginary mode at its own wavevectors.", "The remaining notes are on the crystal's structure and ground state.", "The crystal's relaxation began in space group F-43m with 4 atoms in the primitive cell, and didn't keep that symmetry.", "Against the structure on which the magnetic orders were first compared, the lowest one's relaxation strains the crystal by up to 26.4% and shifts atoms by up to 0.05 Å."]}, "run_times": {"this_property": ["Drawing of randomly displaced supercells: 2 s on 4 vCPUs (AMD EPYC).", "r²SCAN single point, 144 runs (spin-polarised): from 24 s (24 atoms, 42 k-points) to 1.9 min (24 atoms, 140 k-points) on 16 vCPUs, summing to 2.2 h.", "phono3py and FourPhonon, phonon Boltzmann transport with three-phonon scattering and randomly sampled four-phonon processes, after a fit of force constants to given forces (4 atoms, 3,570 three-phonon q-points): 4.8 min on 16 vCPUs (AMD EPYC).", "Together these used 36 vCPU-hours."]}}